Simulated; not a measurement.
{"series": "Core levels after adsorption of compounds of Ti on bare Ru(0001)", "what_changes": "the ligands", "about": "These values are gathered from the members' own records, and the series may have further members that aren't given here. A pair of members is compared in the methods that have both. The methods disagree on it if two put it in opposite orders, each by more than any stated margin, and it's otherwise too close to tell if one is within that margin. Signs are counted likewise. A percentage is null where the mean size is within the margin. Agreement between methods doesn't show that they're right.", "quantities": [{"quantity": "Ti 2p3/2 binding energy from the Fermi level, in eV", "methods_and_checks": ["Plane-wave PAW DFT in VASP 6.6.1, as the difference of total energies with and without a core hole, corrected on a surface for the hole's periodic images. Each functional takes the same structure, which r²SCAN+rVV10 in our DFT code relaxed, mostly from a learned potential's proposal. Each element's binding energies are tied to one measured line, so the functionals' agreement on their size shows little, and it's their changes between members that test them. The runs have a frozen core, and on our test molecules r²SCAN's 2p shifts of Al, Si, P and S were on average 6 to 7% larger than all-electron PySCF's, by up to 0.6 eV, and some metals' were off by as large a share or more. A small shift whose initial- and final-state parts nearly cancel can be off by a larger one. A member with unlike atoms of an element gives the sort that its note names. Unless the quantity names an element, that atom can be of another element from one member to the next, as the one that binds comes first. Outside metals each face has its own zero, its vacuum level, so a change of binding energy between faces includes that of their potentials, and spectra wouldn't show it as it stands. Members can differ in their site and coverage, and their own records have the known errors."], "members": [{"member": "TiF4", "note": "2p3/2 of Ti in TiF4, bonded to 4 F, and to Ru of the surface; its own record has a doubt; its sort is unchecked against measurements. The runs have no spin, and for such a Ti cases with and without spin compare poorly.", "RPBE": 455.71, "PBEsol": 455.69}, {"member": "TiCl4", "note": "2p3/2 of Ti in TiCl4, bonded to 4 Cl, and to Ru of the surface; its own record has a doubt; its sort is unchecked against measurements. The runs have no spin, and for such a Ti cases with and without spin compare poorly.", "RPBE": 454.54, "PBEsol": 454.51}, {"member": "TiBr4", "note": "2p3/2 of Ti in TiBr4, bonded to 4 Br, and to 4 Ru of the surface; its own record has a doubt; its sort is unchecked against measurements. The runs have no spin, and for such a Ti cases with and without spin compare poorly.", "RPBE": 454.39, "PBEsol": 454.39}, {"member": "TiI4", "note": "The runs have no spin, and for such a Ti cases with and without spin compare poorly.", "RPBE": 454.26, "PBEsol": 454.25}, {"member": "Ti(NMe2)4", "note": "2p3/2 of Ti in Ti(NMe2)4, bonded to 4 N, and to Ru of the surface; its own record has a doubt; its sort is unchecked against measurements. The runs have no spin, and for such a Ti cases with and without spin compare poorly.", "RPBE": 454.93, "PBEsol": 454.87}, {"member": "Ti(OiPr)4", "note": "2p3/2 of Ti in Ti(OiPr)4, bonded to 4 O; its own record has a doubt; its sort is unchecked against measurements. The runs have no spin, and for such a Ti cases with and without spin compare poorly.", "PBEsol": 455.79}]}, {"quantity": "shift of the named atom's line from the free molecule's, in eV", "methods_and_checks": ["Plane-wave PAW DFT in VASP 6.6.1, as the difference of total energies with and without a core hole, corrected on a surface for the hole's periodic images. Each functional takes the same structure, which r²SCAN+rVV10 in our DFT code relaxed, mostly from a learned potential's proposal. Each element's binding energies are tied to one measured line, so the functionals' agreement on their size shows little, and it's their changes between members that test them. The runs have a frozen core, and on our test molecules r²SCAN's 2p shifts of Al, Si, P and S were on average 6 to 7% larger than all-electron PySCF's, by up to 0.6 eV, and some metals' were off by as large a share or more. A small shift whose initial- and final-state parts nearly cancel can be off by a larger one. A member with unlike atoms of an element gives the sort that its note names. Unless the quantity names an element, that atom can be of another element from one member to the next, as the one that binds comes first. Outside metals each face has its own zero, its vacuum level, so a change of binding energy between faces includes that of their potentials, and spectra wouldn't show it as it stands. Members can differ in their site and coverage, and their own records have the known errors."], "members": [{"member": "TiF4", "note": "2p3/2 of Ti in TiF4, bonded to 4 F, and to Ru of the surface; counted from free TiF4's Ti bonded to 4 F; its own record has a doubt; its sort is unchecked against measurements. The runs have no spin, and for such a Ti cases with and without spin compare poorly.", "RPBE": -6.34, "PBEsol": -6.08}, {"member": "TiCl4", "note": "2p3/2 of Ti in TiCl4, bonded to 4 Cl, and to Ru of the surface; counted from free TiCl4's Ti bonded to 4 Cl; its own record has a doubt; its sort is unchecked against measurements. The runs have no spin, and for such a Ti cases with and without spin compare poorly.", "RPBE": -5.19, "PBEsol": -4.87}, {"member": "TiBr4", "note": "2p3/2 of Ti in TiBr4, bonded to 4 Br, and to 4 Ru of the surface; counted from free TiBr4's Ti bonded to 4 Br; its own record has a doubt; its sort is unchecked against measurements. The runs have no spin, and for such a Ti cases with and without spin compare poorly.", "RPBE": -4.48, "PBEsol": -4.19}, {"member": "TiI4", "note": "The runs have no spin, and for such a Ti cases with and without spin compare poorly.", "RPBE": -3.65, "PBEsol": -3.39}, {"member": "Ti(NMe2)4", "note": "2p3/2 of Ti in Ti(NMe2)4, bonded to 4 N, and to Ru of the surface; counted from free Ti(NMe2)4's Ti bonded to 4 N; its own record has a doubt; its sort is unchecked against measurements. The runs have no spin, and for such a Ti cases with and without spin compare poorly.", "RPBE": -0.6, "PBEsol": -0.26}, {"member": "Ti(OiPr)4", "note": "2p3/2 of Ti in Ti(OiPr)4, bonded to 4 O; counted from free Ti(OiPr)4's Ti bonded to 4 O; its own record has a doubt; its sort is unchecked against measurements. The runs have no spin, and for such a Ti cases with and without spin compare poorly.", "PBEsol": -1.01}]}, {"quantity": "shift from the substrate's own line, of a surface atom that the species has changed, in eV", "methods_and_checks": ["Plane-wave PAW DFT in VASP 6.6.1, as the difference of total energies with and without a core hole, corrected on a surface for the hole's periodic images. Each functional takes the same structure, which r²SCAN+rVV10 in our DFT code relaxed, mostly from a learned potential's proposal. Each element's binding energies are tied to one measured line, so the functionals' agreement on their size shows little, and it's their changes between members that test them. The runs have a frozen core, and on our test molecules r²SCAN's 2p shifts of Al, Si, P and S were on average 6 to 7% larger than all-electron PySCF's, by up to 0.6 eV, and some metals' were off by as large a share or more. A small shift whose initial- and final-state parts nearly cancel can be off by a larger one. A member with unlike atoms of an element gives the sort that its note names. Unless the quantity names an element, that atom can be of another element from one member to the next, as the one that binds comes first. Outside metals each face has its own zero, its vacuum level, so a change of binding energy between faces includes that of their potentials, and spectra wouldn't show it as it stands. Members can differ in their site and coverage, and their own records have the known errors."], "members": [{"member": "TiF4", "note": "3d5/2 of surface Ru bonded to 9 Ru, and to F of the species; its sort is unchecked against measurements", "r²SCAN": -0.16, "RPBE": -0.16, "PBEsol": -0.13}, {"member": "TiCl4", "note": "3d5/2 of surface Ru bonded to 9 Ru, and to Ti of the species; its sort is unchecked against measurements", "r²SCAN": -0.47, "RPBE": -0.45, "PBEsol": -0.46}, {"member": "TiBr4", "note": "3d5/2 of surface Ru bonded to 9 Ru, and to Ti and Br of the species; its own record has a doubt; its sort is unchecked against measurements", "r²SCAN": -0.25, "RPBE": -0.24, "PBEsol": -0.23}, {"member": "TiI4", "note": "3d5/2 of surface Ru bonded to 9 Ru, and to Ti of the species; its own record has a doubt; its sort is unchecked against measurements", "r²SCAN": -0.34, "RPBE": -0.34, "PBEsol": -0.35}, {"member": "Ti(NMe2)4", "note": "3d5/2 of surface Ru bonded to 9 Ru, and to N and Ti of the species; its sort is unchecked against measurements", "r²SCAN": -0.19, "RPBE": -0.18, "PBEsol": -0.17}, {"member": "Ti(OiPr)4", "note": "3d5/2 of surface Ru bonded to 9 Ru, and to O of the species; its sort is unchecked against measurements", "r²SCAN": -0.18, "RPBE": -0.17, "PBEsol": -0.14}], "agreement": {"margin": 0.1, "all methods": {"on_each_member's_sign": {"agree": 6, "disagree": 0}, "on_each_pair's_order": {"agree": 8, "disagree": 0, "too_close_to_tell": 7}}, "RPBE against r²SCAN": {"on_each_member's_sign": {"agree": 6, "disagree": 0}, "on_each_pair's_order": {"agree": 8, "disagree": 0, "too_close_to_tell": 7}, "mean_difference": 0.00833, "mean_absolute_difference_as_percent_of_the_mean_size": 3.1, "mean_absolute_difference_in_changes_between_members_as_percent_of_their_mean_size": 6.2}, "PBEsol against r²SCAN": {"on_each_member's_sign": {"agree": 6, "disagree": 0}, "on_each_pair's_order": {"agree": 8, "disagree": 0, "too_close_to_tell": 7}, "mean_difference": 0.0183, "mean_absolute_difference_as_percent_of_the_mean_size": 8.2, "mean_absolute_difference_in_changes_between_members_as_percent_of_their_mean_size": 14.8}}}, {"quantity": "C 1s binding energy from the Fermi level, in eV", "methods_and_checks": ["Plane-wave PAW DFT in VASP 6.6.1, as the difference of total energies with and without a core hole, corrected on a surface for the hole's periodic images. Each functional takes the same structure, which r²SCAN+rVV10 in our DFT code relaxed, mostly from a learned potential's proposal. Each element's binding energies are tied to one measured line, so the functionals' agreement on their size shows little, and it's their changes between members that test them. The runs have a frozen core, and on our test molecules r²SCAN's 2p shifts of Al, Si, P and S were on average 6 to 7% larger than all-electron PySCF's, by up to 0.6 eV, and some metals' were off by as large a share or more. A small shift whose initial- and final-state parts nearly cancel can be off by a larger one. A member with unlike atoms of an element gives the sort that its note names. Unless the quantity names an element, that atom can be of another element from one member to the next, as the one that binds comes first. Outside metals each face has its own zero, its vacuum level, so a change of binding energy between faces includes that of their potentials, and spectra wouldn't show it as it stands. Members can differ in their site and coverage, and their own records have the known errors."], "members": [{"member": "Ti(NMe2)4", "note": "1s of C in Ti(NMe2)4, bonded to 3 H and N; its sort is unchecked against measurements", "r²SCAN": 285.44, "RPBE": 285.36, "PBEsol": 285.31}, {"member": "Ti(OiPr)4", "note": "1s of C in Ti(OiPr)4, bonded to H, O and 2 C; its sort is unchecked against measurements", "r²SCAN": 286.18, "RPBE": 286.1, "PBEsol": 286.11}], "agreement": {"margin": 0.1, "all methods": {"on_each_member's_sign": {"agree": 2, "disagree": 0}, "on_each_pair's_order": {"agree": 1, "disagree": 0}}, "RPBE against r²SCAN": {"on_each_member's_sign": {"agree": 2, "disagree": 0}, "on_each_pair's_order": {"agree": 1, "disagree": 0}, "mean_difference": -0.08, "mean_absolute_difference_as_percent_of_the_mean_size": 0.0, "mean_absolute_difference_in_changes_between_members_as_percent_of_their_mean_size": 0.0}, "PBEsol against r²SCAN": {"on_each_member's_sign": {"agree": 2, "disagree": 0}, "on_each_pair's_order": {"agree": 1, "disagree": 0}, "mean_difference": -0.1, "mean_absolute_difference_as_percent_of_the_mean_size": 0.0, "mean_absolute_difference_in_changes_between_members_as_percent_of_their_mean_size": 8.1}}}]}